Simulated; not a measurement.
{"reaction": "SiHMe(OEt)2 + NH3 → SiH(NH2)(OEt)2 + CH4", "what": "Exchange of Me in diethoxy(methyl)silane (DEMS) with NH3, in the gas", "ligands": {"Me": "methyl", "OEt": "ethoxo", "NH2": "amido"}, "about": "Each species is calculated as one uncharged molecule in vacuum, in its lowest form found, whatever its form in a real solid, liquid or vapour. Molecules are chosen to fill series, and some have never been made.", "series": ["Exchange of Me in SiHMe(OEt)2 with a co-reactant, in the gas"], "method": {"program": "The DFT code, in Gaussian basis sets, with all electrons and scalar relativity (X2C).", "structures": "Shapes, conformers and spins were searched with the learned potential OrbMol-v2. The lowest few of each spin were then relaxed in PBE0-D3(BJ), which also gave the harmonic vibrations. That used x2c-TZVPPall on C and H, and the energies' basis on other atoms.", "energies": "Single points on those structures, each with a search for lower electronic states, in x2c-TZVPPall (quadruple zeta from K on) with added diffuse functions, and with no counterpoise correction. Open shells are unrestricted, and so is a singlet where that lowers it. Each species has the spin that is lowest in ωB97M-V, which is the main method. ωB97M(2) is a double hybrid.", "CCSD(T)": "On restricted Hartree–Fock orbitals, in x2c-TZVPPall, plus MP2's change on going to x2c-QZVPPall with added diffuse functions. Hf to Hg instead have cc-pwCVTZ-PP and cc-pwCVQZ-PP, with core potentials. The valence is correlated, with any shells just under it, and the rest is frozen. It isn't extrapolated to a complete basis.", "thermal_terms": "An ideal gas at 1 bar, of rigid rotors with PBE0-D3(BJ)'s unscaled harmonic vibrations. The entropy of modes under about 100 cm⁻¹ is damped by Grimme's formula. Only one conformer counts, so entropies and free energies of floppy molecules are rough. All the methods share these terms, and the spin–orbit shift.", "charges_and_bond_orders": "Intrinsic charges and spin populations come from the DFT code's own form of intrinsic atomic orbitals, and bond orders are Wiberg–Mayer indices in similar orbitals.", "spin_orbit_coupling": "Only degenerate radicals' first-order lowering is counted, from their PBE0 orbitals, or for a free atom from the DFT code's built-in PBE atom."}, "check_against_measurements": "On 30 measured exchange enthalpies (nearly all the mean, per ligand, of replacing all of a centre's halides, methyls or hydrides with HF or water), ωB97M-V is off by a mean of 5 kJ/mol (11%), and passes the marks that were set beforehand. Its changes between like molecules are 19% off, and 58 of the 58 clear ones have the right sign. The other methods' mean errors are PBE0-D3(BJ) 15% on 32, r²SCAN-D4 10% on 32, ωB97M(2) 9.7%, CCSD(T) 7.6%. Cases that the two ωB97M functionals were probably fitted to don't count for those.", "check_of_the_search": "Of 139 random reactions that were searched again, with 2.5 times the effort and other random starts, 0 of 263 species and 2 of 32 saddles came out over 4 kJ/mol lower. The largest fall in a barrier was 41 kJ/mol (13%). The reaction enthalpies moved by a mean of 0.1 kJ/mol (0.04%). That leaves out 1 whose repeat hadn't ended.", "products_less_reactants": {"enthalpy_at_298_K_kJ_per_mol": {"ωB97M-V": -66.7, "PBE0-D3(BJ)": -63.0, "r²SCAN-D4": -68.3, "ωB97M(2)": -67.4, "CCSD(T)": -68.5}, "agreement": "The 5 values agree on its sign. They span 5 kJ/mol, or 8% of ωB97M-V's.", "its_parts_kJ_per_mol": {"ωB97M-V electronic energy": -66.0, "spin–orbit shift": 0.0, "PBE0-D3(BJ) zero-point energy": -0.6, "heating to 298 K": -0.1}, "PBE0-D3(BJ)_entropy_at_298_K_J_per_mol_K": -6, "ωB97M-V_Gibbs_energy_at_1_bar_kJ_per_mol": {"298 K": -65, "500 K": -64, "700 K": -63}, "D3(BJ)_dispersion's_part_of_PBE0's_value_kJ_per_mol": 1.5}, "barrier": {"path": "One step, in the reactant's spin, in which one molecule of the co-reactant binds to the centre, and passes a hydrogen to the leaving ligand's donor atom. No other mechanism was searched, and one may be faster. Any complex of the two reactants isn't calculated here. Where a Lewis acid meets a base such as NH3 or H2O, the barrier from their complex can be higher by 100 kJ/mol or more.", "search": "It's the lowest found in 48 tries with the learned potential OrbMol-v2, refined in PBE0-D3(BJ). Only the potential's own saddle, which lies close by, was followed downhill to both sides.", "check_against_measurements": "This kind of step is unchecked, as the check had no such case. A check on 9 measured activation energies (of β-hydride elimination from alkyls of B, Al and Ga, and of the decay of SiH4, Si2H6 and GeH4) missed its marks, as only 5 gave a saddle in PBE0. With ωB97M-V added for such saddles, 9 of the same cases give one, and ωB97M-V is off by a mean of 10 kJ/mol (6.3%), and most on Si2H6, whose saddle lies under its products. Its changes between like molecules are 83% off, and too few are clear for a verdict.", "from_the_separate_reactants_to_the_saddle_without_tunnelling": {"enthalpy_at_298_K_kJ_per_mol": {"ωB97M-V": 195.7, "PBE0-D3(BJ)": 181.1, "r²SCAN-D4": 178.2, "ωB97M(2)": 201.1, "CCSD(T)": 201.6}, "agreement": "The 5 values agree on its sign. They span 23 kJ/mol, or 12% of ωB97M-V's.", "its_parts_kJ_per_mol": {"ωB97M-V electronic energy": 203.7, "spin–orbit shift": 0.0, "PBE0-D3(BJ) zero-point energy": -2.5, "heating to 298 K": -5.5}, "PBE0-D3(BJ)_entropy_at_298_K_J_per_mol_K": -172, "ωB97M-V_Gibbs_energy_at_1_bar_kJ_per_mol": {"298 K": 247, "500 K": 282, "700 K": 316}, "D3(BJ)_dispersion's_part_of_PBE0's_value_kJ_per_mol": -9.8}, "saddle_in_PBE0-D3(BJ)": {"imaginary_wavenumber_cm⁻¹": 1411, "breaking": [{"bond": "N–H", "length_Å": 1.248, "order": 0.47}, {"bond": "Si–C", "length_Å": 2.195, "order": 0.36}], "forming": [{"bond": "C–H", "length_Å": 1.443, "order": 0.32}, {"bond": "Si–N", "length_Å": 1.867, "order": 0.55}], "moving_hydrogen's_intrinsic_charge_e": 0.31, "centre's_intrinsic_charge_e": 1.43, "atoms_Å": "Si 0.000 0.000 0.000; H 1.011 0.711 -0.876; C -1.472 -0.979 1.301; H -2.535 -0.733 1.236; H -1.330 -1.872 0.691; H -1.216 -1.267 2.324; C -1.621 1.630 -2.683; C -1.013 0.259 -2.494; O -1.163 -0.189 -1.164; H -1.076 2.376 -2.099; H -1.580 1.930 -3.732; H -2.664 1.634 -2.362; H 0.046 0.279 -2.777; H -1.514 -0.471 -3.136; C 3.256 -0.389 1.369; C 2.429 -1.141 0.351; O 1.055 -1.087 0.669; H 4.322 -0.509 1.165; H 3.053 -0.758 2.376; H 3.026 0.679 1.339; H 2.714 -2.197 0.335; H 2.609 -0.733 -0.650; N -0.390 1.408 1.162; H -1.050 0.392 1.461; H 0.352 1.709 1.779; H -0.870 2.206 0.767"}}, "rates": {"method": "Transition-state theory for this one path, with no tunnelling or recrossing, for a free precursor molecule in 100 Pa of the co-reactant. It's capped where the step or its reverse would outrun the collisions of hard spheres 5 Å across. Where the two bind by over about 90 kJ/mol, most of the precursor can be held as their complex, and reacts more slowly than this. It's the forward rate alone, in the high-pressure limit, so a small molecule at a reactor's pressure can be far slower, and a surface far faster. The rates aren't checked against measurements, and an error of 10 kJ/mol changes one 8-fold at 300 °C. The methods share their entropies, whose error can be tenfold too, and isn't in the spread.", "200 °C": {"log10_of_the_rate_per_s": {"ωB97M-V": -20.6, "PBE0-D3(BJ)": -19.0, "r²SCAN-D4": -18.7, "ωB97M(2)": -21.2, "CCSD(T)": -21.3}, "spread_across_methods_in_powers_of_ten": 2.6, "in_ωB97M-V": {"set_by": "the saddle", "ΔH_kJ_per_mol": 196, "log10_of_the_prefactor_of_exp(−ΔH/RT)_per_s": 1.0}}, "300 °C": {"log10_of_the_rate_per_s": {"ωB97M-V": -16.8, "PBE0-D3(BJ)": -15.4, "r²SCAN-D4": -15.2, "ωB97M(2)": -17.3, "CCSD(T)": -17.3}, "spread_across_methods_in_powers_of_ten": 2.1, "in_ωB97M-V": {"set_by": "the saddle", "ΔH_kJ_per_mol": 197, "log10_of_the_prefactor_of_exp(−ΔH/RT)_per_s": 1.2}}, "400 °C": {"log10_of_the_rate_per_s": {"ωB97M-V": -14.0, "PBE0-D3(BJ)": -12.9, "r²SCAN-D4": -12.7, "ωB97M(2)": -14.5, "CCSD(T)": -14.5}, "spread_across_methods_in_powers_of_ten": 1.8, "in_ωB97M-V": {"set_by": "the saddle", "ΔH_kJ_per_mol": 198, "log10_of_the_prefactor_of_exp(−ΔH/RT)_per_s": 1.3}}}, "species": [{"species": "SiHMe(OEt)2", "name": "diethoxy(methyl)silane (DEMS)", "formula": "C5H14O2Si", "spin": "singlet", "starts_relaxed": {"by the learned potential": 32, "by DFT, until clearly higher": 3}, "in_PBE0-D3(BJ)": {"bonds_to_the_centre": [{"ligand": "H", "count": 1, "distances_Å": {"Si–H": 1.483}, "bond_order": 0.88, "relaxed_force_constant_N_per_m": 283, "ligand's_intrinsic_charge_e": -0.18}, {"ligand": "Me", "count": 1, "distances_Å": {"Si–C": 1.854}, "bond_order": 0.87, "relaxed_force_constant_N_per_m": 303, "ligand's_intrinsic_charge_e": -0.3}, {"ligand": "OEt", "count": 2, "distances_Å": {"Si–O": 1.643}, "bond_order": 0.77, "relaxed_force_constant_N_per_m": 458, "ligand's_intrinsic_charge_e": -0.46}], "angles_degrees": {"C–Si–H": [113], "C–Si–O": [106, 113], "H–Si–O": [103, 110], "O–Si–O": [112]}, "centre's_charge_e": {"intrinsic": 1.4, "Bader": 3.04}, "dipole_moment_D": 1.0, "highest_filled_level_eV": -7.96, "orbital_gap_eV": 7.8, "zero_point_energy_kJ_per_mol": 493.8, "entropy_at_298_K_J_per_mol_K": 449, "strongest_harmonic_infrared_bands_[cm⁻¹,km/mol]": [[887, 146], [898, 170], [1147, 297], [1159, 141], [2222, 143]], "atoms_Å": "Si 0.000 0.000 0.000; H 0.789 1.248 0.144; C -1.074 -0.366 1.466; H -1.750 0.471 1.650; H -1.687 -1.254 1.299; H -0.472 -0.524 2.362; C -1.792 0.534 -3.500; C -0.605 0.524 -2.570; O -1.027 0.142 -1.274; H -2.551 1.233 -3.147; H -1.486 0.833 -4.505; H -2.243 -0.458 -3.557; H -0.143 1.518 -2.530; H 0.157 -0.174 -2.935; C 0.502 -3.017 -1.652; C 0.914 -2.543 -0.276; O 1.145 -1.149 -0.242; H 0.388 -4.103 -1.660; H 1.259 -2.746 -2.390; H -0.448 -2.570 -1.950; H 1.846 -3.027 0.027; H 0.153 -2.823 0.463"}}, {"species": "NH3", "name": "ammonia", "formula": "H3N", "smiles": "N", "spin": "singlet"}, {"species": "SiH(NH2)(OEt)2", "name": "aminodiethoxysilane", "formula": "C4H13NO2Si", "spin": "singlet", "starts_relaxed": {"by the learned potential": 44, "by DFT, until clearly higher": 3}, "in_PBE0-D3(BJ)": {"bonds_to_the_centre": [{"ligand": "H", "count": 1, "distances_Å": {"Si–H": 1.481}, "bond_order": 0.84, "relaxed_force_constant_N_per_m": 283, "ligand's_intrinsic_charge_e": -0.2}, {"ligand": "NH2", "count": 1, "distances_Å": {"Si–N": 1.702}, "bond_order": 0.87, "relaxed_force_constant_N_per_m": 418, "ligand's_intrinsic_charge_e": -0.37}, {"ligand": "OEt", "count": 2, "distances_Å": {"Si–O": 1.637}, "bond_order": 0.77, "relaxed_force_constant_N_per_m": 470, "ligand's_intrinsic_charge_e": -0.46}], "angles_degrees": {"H–Si–N": [117], "H–Si–O": [102, 109], "N–Si–O": [103, 110], "O–Si–O": [115]}, "centre's_charge_e": {"intrinsic": 1.49, "Bader": 3.12}, "dipole_moment_D": 0.63, "highest_filled_level_eV": -7.5, "orbital_gap_eV": 7.33, "zero_point_energy_kJ_per_mol": 466.4, "entropy_at_298_K_J_per_mol_K": 449, "strongest_harmonic_infrared_bands_[cm⁻¹,km/mol]": [[903, 172], [916, 174], [1147, 280], [1156, 158], [2228, 137]], "atoms_Å": "Si 0.000 0.000 0.000; H -1.351 -0.148 -0.590; N 0.194 -0.431 1.635; H -0.287 0.054 2.372; H 0.429 -1.374 1.891; C 1.964 -0.190 -2.865; C 1.038 -1.172 -2.184; O 1.035 -1.000 -0.780; H 2.977 -0.285 -2.471; H 1.627 0.836 -2.706; H 1.993 -0.378 -3.941; H 0.020 -1.072 -2.583; H 1.360 -2.198 -2.380; C 1.533 3.631 -0.371; C 1.515 2.224 0.170; O 0.303 1.593 -0.207; H 1.470 3.626 -1.461; H 2.455 4.139 -0.081; H 0.687 4.202 0.015; H 2.368 1.656 -0.218; H 1.601 2.230 1.262"}}, {"species": "CH4", "name": "methane", "formula": "CH4", "smiles": "C", "spin": "singlet"}], "run_times": ["search over shapes, conformers and spins, with the learned potential OrbMol-v2, 4 runs (4 to 22 atoms): 11 to 110 s each on 4 vCPUs (AMD EPYC).", "PBE0-D3(BJ) relaxations and vibrations, in the DFT code, 2 runs (21 to 22 atoms): 97 to 119 s each on 8 vCPUs (AMD EPYC).", "single points in four functionals, with PBE0's charges and bond orders, in the DFT code, 3 runs (21 to 26 atoms): 76 to 144 s each on 8 vCPUs (AMD EPYC).", "PBE0-D3(BJ) relaxations and vibrations, in the DFT code, 2 runs (4 to 5 atoms): 7 s each on 4 vCPUs (AMD EPYC).", "single points in four functionals, with PBE0's charges and bond orders, in the DFT code, 2 runs (4 to 5 atoms): 14 to 15 s each on 4 vCPUs (AMD EPYC).", "CCSD(T) in a triple-zeta basis, and MP2 in a quadruple-zeta one, in the DFT code, 2 runs (22 to 26 atoms): 186 to 467 s each on 32 vCPUs (AMD EPYC).", "CCSD(T) in a triple-zeta basis, and MP2 in a quadruple-zeta one, in the DFT code, 2 runs (4 to 5 atoms): 3 to 5 s each on 4 vCPUs (AMD EPYC).", "CCSD(T) in a triple-zeta basis, and MP2 in a quadruple-zeta one, in the DFT code (21 atoms): 381 s on 16 vCPUs (AMD EPYC).", "search for the saddle point, with the learned potential OrbMol-v2 (26 atoms): 880 s on 4 vCPUs (AMD EPYC).", "PBE0-D3(BJ) saddle search and vibrations, in the DFT code (26 atoms): 170 s on 8 vCPUs (AMD EPYC)."]}